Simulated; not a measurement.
{"formula": "Mg2AgSn2", "space_group": "Cmmm", "property": "orbital make-up of the electronic states", "method": {"name": "r²SCAN, with Löwdin's projections of the states", "program": "our DFT code", "known_error": "In our tests on 61 crystals, our DFT code and VASP agreed within 0.05 eV on a centre and 1 point on a share nine times in ten, but another choice of orbitals often changes a share by 10 to 60% of itself, and typically moves a centre by 0.1 eV, or by 0.3 for an early metal's d and 0.7 for a metal's p."}, "notes": ["Our DFT code projects the states on free atoms' orbitals, made orthogonal by Löwdin's method, and our own script averages over energy, so counts and shares are approximate.", "A shell's centre is the mean energy of the middle 80% of its filled states, over all its element's atoms, and its marks are the means around their 10% and 90% points. Its count includes its share of the bonds, so a formally empty shell has one too.", "Energies are from the Fermi level, and states are counted down to −12 eV, or −17 for Sn 5s and Sn 5p. A shell may have gaps between its marks, so its centre is a mean and needn't be a level. Weight in a distant band can pull a mark far out, and the centre too.", "Densities of states are of both spins, and are converged to about 5%, except beside narrow peaks and in dips. Those at the Fermi level are averaged over about 0.1 eV, so beside a steep edge they take in its tail.", "These states are calculated without spin–orbit coupling, which would split Sn 5p.", "The remaining notes are on the crystal's structure and ground state.", "r²SCAN puts grey tin, the reference for Sn, about 0.1 eV per atom too far below white tin, the metal (against the real difference in Mehl et al., arXiv:2010.07168). So a metal's formation energy can be about 0.1 eV too high for each Sn atom, as our fit to measured intermetallics also finds, with a wide scatter. That changes its energy above the hull only where elemental Sn is a competing phase."], "caution": "Some of these results are doubtful; see the notes after them.", "values": {"filled_shells": {"Ag 4d": {"electrons_per_atom": 9.9, "centre_eV": -5.52, "lower_mark_eV": -6.1, "upper_mark_eV": -4.9}, "Sn 5s": {"electrons_per_atom": 1.7, "centre_eV": -6.9, "lower_mark_eV": -9.8, "upper_mark_eV": -2.0}, "Sn 5p": {"electrons_per_atom": 2.8, "centre_eV": -3.05, "lower_mark_eV": -7.6, "upper_mark_eV": -0.6}}, "states_at_the_fermi_level_per_eV_per_atom": 0.41, "mean_states_per_eV_per_atom_in_ranges_from_the_fermi_level": {"−1.5 to 0 eV": 0.37, "−0.3 to 0 eV": 0.37, "0 to 0.3 eV": 0.36, "0 to 1.5 eV": 0.36}, "shares_at_the_fermi_level_percent": {"Sn 5p": 46, "Sn 5s": 9, "Ag 4d": 1, "the rest": 44}, "states_at_the_fermi_level_per_eV_per_atom_of_its_element": {"Ag 4d": 0.029, "Sn 5s": 0.093, "Sn 5p": 0.47}}, "structure": {"cell": {"a": 3.307, "b": 21.023, "c": 3.21}, "sites": [["Mg", "4i", 0, 0.0808, 0], ["Ag", "2c", 0.5, 0, 0.5], ["Sn", "4j", 0, 0.3161, 0.5]], "relaxed_in": "r²SCAN", "starting_structure": "a calculated one from the Alexandria database"}, "ground_state": {"method": "r²SCAN", "program": "our DFT code", "energy_above_hull_meV_per_atom": 95, "magnetic_order": "none"}, "notes_on_the_results": {"notes": ["Within 1.5 eV of the Fermi level the density of states, per eV and atom and averaged over about 0.1 eV, is highest (0.43) at the upper end of that range. Within 1.5 eV of the Fermi level it is lowest (0.33) at +0.25 eV.", "The rest of the states lies in shells that aren't named, such as most elements' outer s, or in no orbital, as between the atoms. At the Fermi level it is so large that the named shells are a poor description. Most metals' empty p shells aren't projected on, so their neighbours' counts and shares take in part of that weight."]}, "run_times": {"this_property": ["Our DFT code, r²SCAN single point with density of states (5 atoms, 11×11×11 k-mesh, 20×20×20 k-mesh for the density of states): 26 s on 16 vCPUs (AMD EPYC)."]}}